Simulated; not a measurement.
{"formula": "In3AlAs4", "space_group": "P-43m", "property": "electric field gradients and quadrupole couplings", "method": {"name": "r²SCAN+rVV10", "program": "dft", "known_error": "In our tests on 74 crystals, 83 quadrupole couplings of various elements lay typically 10% from the measured ones, and within 25% four times in five, though small ones can be far off."}, "notes": ["The gradients are for atoms at rest. Vzz is the tensor's principal value of largest size. A coupling is the size of eQVzz/h, for the isotope's tabulated quadrupole moment Q (Stone, IAEA, INDC(NDS)-0833, 2021).", "Spin–orbit coupling is left out, which can move the gradients at and beside In. In our tests it moved some heavy elements' by next to nothing, and Bi's in Bi₂Se₃ by over half."], "caution": "The crystal's structure or ground state is in some doubt; see the notes after the results.", "structure": {"cell": {"a": 5.972}, "sites": [["In", "3c", 0, 0.5, 0.5], ["Al", "1a", 0, 0, 0], ["As", "4e", 0.2391, 0.2391, 0.2391]], "relaxed_in": "r²SCAN+rVV10", "starting_structure": "an ordered model of a disordered alloy, made by putting other elements into a structure from the Materials Project or the Crystallography Open Database and relaxing it with the learned potential PET-OMat"}, "values": {"sites": {"In": {"Vzz_1e21_V_per_m2": 3.11, "asymmetry": 0.0, "isotope": "115In", "quadrupole_coupling_size_MHz": 58.1, "highest_NQR_line_MHz": 9.69}, "Al": {"Vzz_1e21_V_per_m2": 0.0}, "As": {"Vzz_1e21_V_per_m2": -2.1, "asymmetry": 0.0, "Vzz_axis": "along ⟨111⟩ (towards a neighbouring Al)", "isotope": "75As", "quadrupole_coupling_size_MHz": 15.8, "highest_NQR_line_MHz": 7.91}}}, "ground_state": {"method": "r²SCAN+rVV10", "program": "dft", "energy_above_hull_meV_per_atom": 8, "magnetic_order": "none"}, "notes_on_the_results": {"notes": ["Among the atoms of As, Vzz lies along 4 different directions.", "By Löwdin's projections, As's p orbital along the axis of Vzz holds 1.27 electrons, and the two across it 1.26 each on average. These counts move charge from anions to cations, so they compare only between sites with like neighbours, and to about 0.03 electron. In our tests an imbalance of under 0.2 electron followed the gradient poorly.", "The remaining notes are on the crystal's structure and ground state.", "At its size, the gap in r²SCAN+rVV10 is typically 20 to 40% too narrow, by our tests, and can be under half the real one."]}, "run_times": {"this_property": ["r²SCAN+rVV10 single point with electric field gradients (8 atoms, 256 k-points): 11 s on 4 vCPUs (AMD EPYC).", "r²SCAN+rVV10 single point (8 atoms, 256 k-points): 12 s on 4 vCPUs (AMD EPYC).", "Together these used 92 vCPU-seconds."]}}